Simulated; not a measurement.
{"formula": "TaV4Sb4", "space_group": "I4/m", "property": "orbital make-up of the electronic states", "method": {"name": "r²SCAN, with Löwdin's projections of the states", "program": "our DFT code", "known_error": "In our tests on 61 crystals, our DFT code and VASP agreed within 0.05 eV on a centre and 1 point on a share nine times in ten, but another choice of orbitals often changes a share by 10 to 60% of itself, and typically moves a centre by 0.1 eV, or by 0.3 for an early metal's d and 0.7 for a metal's p."}, "notes": ["Our DFT code projects the states on free atoms' orbitals, made orthogonal by Löwdin's method, and our own script averages over energy, so counts and shares are approximate.", "A shell's centre is the mean energy of the middle 80% of its filled states, over all its element's atoms, and its marks are the means around their 10% and 90% points. Its count includes its share of the bonds, so a formally empty shell has one too.", "Energies are from the Fermi level, and states are counted down to −17 eV. A shell may have gaps between its marks, so its centre is a mean and needn't be a level. Weight in a distant band can pull a mark far out, and the centre too.", "Densities of states are of both spins, and are converged to about 5%, except beside narrow peaks and in dips. Those at the Fermi level are averaged over about 0.1 eV, so beside a steep edge they take in its tail.", "The rest of the states lies in shells that aren't named, such as most elements' outer s, or in no orbital, as between the atoms. Most metals' empty p shells aren't projected on, so their neighbours' counts and shares take in part of that weight.", "These states are calculated without spin–orbit coupling, which would split Sb 5p and Ta 5d.", "The remaining notes are on the crystal's structure and ground state.", "r²SCAN can give a metal moments that are too large, or that the real one lacks, and can choose the wrong order."], "caution": "The crystal's structure or ground state is in some doubt; see the notes after the results.", "values": {"filled_shells": {"Ta 5d": {"electrons_per_atom": 4.1, "centre_eV": -2.31, "lower_mark_eV": -5.2, "upper_mark_eV": -0.9}, "V 3d": {"electrons_per_atom": 4.0, "centre_eV": -1.68, "lower_mark_eV": -4.0, "upper_mark_eV": -0.4}, "Sb 5s": {"electrons_per_atom": 1.6, "centre_eV": -9.67, "lower_mark_eV": -11.1, "upper_mark_eV": -5.1}, "Sb 5p": {"electrons_per_atom": 3.5, "centre_eV": -3.27, "lower_mark_eV": -5.6, "upper_mark_eV": -1.3}}, "states_at_the_fermi_level_per_eV_per_atom": 0.41, "mean_states_per_eV_per_atom_in_ranges_from_the_fermi_level": {"−1.5 to 0 eV": 0.82, "−0.3 to 0 eV": 0.59, "0 to 0.3 eV": 0.28, "0 to 1.5 eV": 0.83}, "shares_at_the_fermi_level_percent": {"V 3d": 73, "Sb 5p": 13, "Ta 5d": 8, "Sb 5s": 1, "the rest": 6}, "states_at_the_fermi_level_per_eV_per_atom_of_its_element": {"Ta 5d": 0.28, "V 3d": 0.66, "Sb 5s": 0.013, "Sb 5p": 0.11}}, "structure": {"cell": {"a": 10.153, "c": 3.483}, "sites": [["Ta", "2a", 0, 0, 0], ["V", "8h", 0.3134, 0.3863, 0], ["Sb", "8h", 0.066, 0.2854, 0]], "relaxed_in": "r²SCAN", "starting_structure": "a calculated one, made by putting other elements into a structure from the Materials Project or the Crystallography Open Database and relaxing it with the learned potential PET-OMat"}, "ground_state": {"method": "r²SCAN", "program": "our DFT code", "energy_above_hull_meV_per_atom": 37, "magnetic_order": "antiferromagnetic"}, "notes_on_the_results": {"notes": ["Within 1.5 eV of the Fermi level the density of states, per eV and atom and averaged over about 0.1 eV, is highest (1.23) at +1.10 eV. Within 1.5 eV of the Fermi level it is lowest (0.24) at +0.20 eV.", "The remaining notes are on the crystal's structure and ground state.", "In its magnetic order, a distortion strains the crystal by up to 1.3% and shifts atoms by up to 0.07 Å, which is averaged out in the structure that is given."]}, "run_times": {"this_property": ["Our DFT code, r²SCAN single point with density of states (9 atoms, 11×11×11 k-mesh, 20×20×20 k-mesh for the density of states, spin-polarised): 12 min on 16 vCPUs (AMD EPYC)."]}}